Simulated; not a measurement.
{"formula": "Ba2FeN2", "space_group": "C2/m", "property": "electric field gradients and quadrupole couplings", "method": {"name": "r²SCAN", "program": "dft", "known_error": "In our tests on 74 crystals, none a known magnet or with a U, 83 quadrupole couplings lay typically 10% from the measured ones, but small ones can be far off, and in four salts with nearly degenerate d orbitals Fe's Mössbauer splittings were mostly 1.6 to 3 times too large."}, "notes": ["The gradients are for atoms at rest. Vzz is the tensor's principal value of largest size. A coupling is the size of eQVzz/h, for the isotope's tabulated quadrupole moment Q (Stone, IAEA, INDC(NDS)-0833, 2021). A site's number counts its element's sites in the structure's order.", "The gradients are those of the magnetic state, whose order, uneven filling of the orbitals or slight distortion can give a site a gradient or an asymmetry that the structure's symmetry forbids. Where it makes a site's atoms differ, the largest is given. An NQR line leaves out the hyperfine field of that order, which would split it.", "The remaining notes are on the crystal's structure and ground state.", "r²SCAN can choose the wrong magnetic order, or give one to a crystal that really has none.", "r²SCAN puts the magnetic metals Cr, Fe and Co too low in energy beside many of their compounds, so this crystal's energy above the hull may be too high."], "caution": "Some of these results are doubtful; see the notes after them.", "structure": {"cell": {"a": 11.953, "b": 5.692, "c": 7.747, "beta": 126.61}, "sites": [["Ba", "4i", 0.0596, 0, 0.2939], ["Ba", "4i", 0.3147, 0, 0.9107], ["Fe", "4i", 0.3755, 0, 0.3698], ["N", "4i", 0.1929, 0, 0.1187], ["N", "4i", 0.4824, 0, 0.6699]], "relaxed_in": "r²SCAN", "starting_structure": "a calculated one from the Alexandria database"}, "values": {"sites": {"Ba1": {"Vzz_1e21_V_per_m2": -8.34, "asymmetry": 0.74, "isotope": "137Ba", "quadrupole_coupling_size_MHz": 47.6, "highest_NQR_line_MHz": 25.9}, "Ba2": {"Vzz_1e21_V_per_m2": -18.7, "asymmetry": 0.92, "isotope": "137Ba", "quadrupole_coupling_size_MHz": 107, "highest_NQR_line_MHz": 60.5}, "Fe": {"Vzz_1e21_V_per_m2": -9.51, "asymmetry": 0.98}, "N1": {"Vzz_1e21_V_per_m2": -0.83, "asymmetry": 0.32, "Vzz_axis": "at 70° to its shortest bond (to Fe)", "isotope": "14N", "quadrupole_coupling_size_MHz": 0.408, "highest_NQR_line_MHz": 0.339}, "N2": {"Vzz_1e21_V_per_m2": -2.17, "asymmetry": 0.34, "Vzz_axis": "towards a neighbouring Fe", "isotope": "14N", "quadrupole_coupling_size_MHz": 1.07, "highest_NQR_line_MHz": 0.894}}}, "ground_state": {"method": "r²SCAN", "program": "dft", "energy_above_hull_meV_per_atom": 43, "magnetic_order": "antiferromagnetic"}, "notes_on_the_results": {"notes": ["By Löwdin's projections, N1's p orbital along the axis of Vzz holds 1.41 electrons, and the two across it 1.40 each on average; N2's p orbital along the axis of Vzz holds 1.44 electrons, and the two across it 1.40 each on average. These counts move charge from anions to cations, so they compare only between sites with like neighbours, and to about 0.03 electron. In our tests an imbalance of under 0.2 electron followed the gradient poorly.", "Where the asymmetry is near 1, Vzz's sign and axis say little.", "The remaining notes are on the crystal's structure and ground state.", "Calculated moments can open a gap as narrow as this crystal's in one that is really a metal, as r²SCAN's do in TaSe₂, though a real gap may also be wider."]}, "run_times": {"this_property": ["r²SCAN single point with electric field gradients (10 atoms, 576 k-points, spin-polarised): 76 s on 16 vCPUs (AMD EPYC).", "r²SCAN single point (10 atoms, 576 k-points, spin-polarised): 94 s on 16 vCPUs (AMD EPYC).", "Together these used 45 vCPU-minutes."]}}